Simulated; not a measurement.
{"layers_of": "H", "formula": "H", "series": "Only the coverage changes.", "face": "TaSi₂(10-12)", "about": "Part of a network of reactions for the thermal atomic layer deposition of TaSi2 on itself. The slab was cut from the crystal at rev-vdW-DF2's lattice (a = 4.800, c = 6.586 Å), and is 7.6 Å thick, with its lowest 52% of atoms held and Si outermost. In rev-vdW-DF2 it had the lowest surface energy of 24 endings of 6 low-index faces that aren't polar, each in its smallest cell, at chemical potentials midway between those of the film's equilibria with its two neighbouring solids. In rev-vdW-DF2's tests of this slab with Cl, CO and an adatom, a finer k-mesh than the energies' moved an energy of adsorption by up to 0.009 eV (0.6%), a wider cell (where the site was the same) by 0.01 eV (0.7%), and more held layers by 0.06 eV (3.8%), where the percentages are of those energies' mean size.", "method": "Plane-wave PAW DFT in our DFT code. rev-vdW-DF2 made the structures and vibrations, from starts that learned potentials proposed, and r²SCAN+rVV10, optB88-vdW and RPBE are single points on those structures. optB88-vdW is close kin to rev-vdW-DF2, so their agreement shows little. RPBE has no dispersion, so it binds large fragments too weakly, to the slab and to each other. A star marks what is adsorbed. Energies are electronic, with no zero-point energy unless they say so. PET-MAD ran with D3 dispersion. The slab is Ta27Si60, with its lowest 45 atoms held, in a cell of 1.53 nm² by 22.5 Å, with a dipole correction. Its k-mesh is 2×2 shifted for structures and 3×3 shifted for energies, which are extrapolated from a Gaussian smearing of 0.2 eV. Each energy had a search for lower electronic states. rev-vdW-DF2's also tested for a magnet, and the other methods have spin only where it found one. Each layer is the lowest that was found with every copy whole and touching the slab, and with no atom of the slab over about 1.8 Å from its site. It has to repeat with the cell, so an order that doesn't fit is missed. Copies may not come within bonding distance, of about 1.25 single bonds, except by metal, Si or B atoms, or as bare P. Nothing here tests a layer against breaking up, or against a compound of the film.", "known_errors": ["Against 9 binding energies of H, O and small molecules on Ru, Rh and Ir, derived from measurements, the mean absolute error was 0.33 eV (29% of the mean size) in rev-vdW-DF2, 0.49 (43%) in r²SCAN+rVV10, 0.33 (29%) in optB88-vdW and 0.29 (25%) in RPBE. In rev-vdW-DF2, all of them were too strong. RPBE's error is mostly that of NH₃ and two alkanes, which it binds too weakly or not at all. In rev-vdW-DF2, 7 differences between them of over 0.2 eV (0.61 on average) were 25% off, and 100% had the right sign. So rev-vdW-DF2 missed our pass mark (0.2 eV and 25%, with differences under 50% off and 85% right in sign). Trends between faces are barely tested. No measured case had a halogen, a precursor or a large ligand, or was on Mo or a compound.", "Against the 7 densest layers seen in vacuum on Ru and Rh, the mean absolute error was 0.10 of a layer (17% of the mean size) in rev-vdW-DF2, 0.14 (23%) in r²SCAN+rVV10, 0.10 (17%) in optB88-vdW and 0.08 (14%) in RPBE. Ours end where one more molecule binds by under 30 kT, partly at assumed temperatures, and Cl's and Br's were 56% and 31% too dense in rev-vdW-DF2, though slow sticking may limit the measured ones. Against 2 measured falls of binding with coverage on Ru, the mean absolute error was 0.18 eV (41% of the mean size) in rev-vdW-DF2, 0.15 (34%) in r²SCAN+rVV10, 0.18 (40%) in optB88-vdW and 0.07 (16%) in RPBE. So rev-vdW-DF2 met our pass mark (20% in the layers, and 0.2 eV and 50% in the falls). No measured case was of a large ligand, or on Mo or a compound.", "For 42 random fragments and faces, a search twice as long from another seed differed by 0.010 eV a copy on average over 216 counts (4% of their mean change with coverage), and 0.24 at worst, where no atom of the slab had moved by over 0.8 Å. Where one had, it was 0.037 eV a copy on average over 69 counts (11% of their mean change with coverage), and 0.23 at worst.", "In 54 random cases with no spin in the narrower cells, VASP's r²SCAN+rVV10 gave the changes in a copy's mean energy with coverage within 0.011 eV of this program's on average (2.4% of their mean size), and 0.05 eV at worst."], "search": "At each count the learned potential PET-MAD began 64 to 96 relaxations, of ordered and random arrangements and of changes to the lowest. Another learned potential also ranked the lowest, with short anneals. DFT relaxed up to 5 of each count, and a lower one may exist.", "reaction": "½ H2(g) → H*", "how_to_read": "A further copy's energy is the mean for those added since the row before. Structures have z from the clean slab's highest atom. Only the last listed copy vibrates, with everything else still, and it needn't be a typical one.", "clean_face_in_rev-vdW-DF2": {"sides_Å": [[14.3, 0.0], [-4.64, 10.68]], "repeats_of_its_smallest_cell": 3, "work_function_eV": 4.94, "highest_atoms_Å": "Si 5.92 6.02 -2.36; Si 2.70 2.46 -2.36; Si 9.14 9.58 -2.36; Si 8.87 4.92 -1.91; Si 5.65 1.36 -1.91; Si -2.21 8.48 -1.91; Si 10.40 1.93 -1.41; Si 2.54 9.04 -1.41; Si -0.68 5.49 -1.41; Ta 6.73 8.53 -1.60; Ta 3.51 4.97 -1.60; Ta 0.29 1.41 -1.60; Ta 6.55 3.79 -1.23; Ta 3.32 0.23 -1.23; Ta 9.77 7.35 -1.23; Ta 7.91 0.91 -0.78; Ta 0.05 8.03 -0.78; Ta 11.13 4.47 -0.78; Si 12.21 0.26 -0.68; Si 4.35 7.38 -0.68; Si 1.12 3.83 -0.68; Si 7.38 6.23 -0.38; Si 4.16 2.67 -0.38; Si -3.71 9.79 -0.38; Si 4.90 9.77 -0.04; Si 1.68 6.21 -0.05; Si 12.76 2.65 -0.04; Si 8.87 3.31 0.00; Si 1.00 10.43 0.00; Si -2.22 6.87 0.00"}, "layers": [{"copies": 1, "per_nm²": 0.7, "each_further_copy_eV": {"rev-vdW-DF2": -0.36, "r²SCAN+rVV10": -0.46, "optB88-vdW": -0.33, "RPBE": -0.22, "range": "0.24 eV, 70% of their mean size (0.13 eV without RPBE)", "signs": "agree"}, "in_rev-vdW-DF2": {"copies_by_their_bonds": {"H to 1 Si and 1 Ta": 1}, "bonds_to_the_slab_Å": {"H–Si": "1.64", "H–Ta": "2.03"}, "mean_bader_charge_e": -0.58, "work_function_eV": 4.87, "largest_move_of_a_slab_atom_Å": 0.15, "the_last_copy's_wavenumbers_cm-1": "531 979 1370", "structure_Å": "H -1.19 7.65 0.78"}}, {"copies": 3, "per_nm²": 2.0, "each_further_copy_eV": {"rev-vdW-DF2": -0.34, "r²SCAN+rVV10": -0.46, "optB88-vdW": -0.31, "RPBE": -0.21, "range": "0.25 eV, 76% of their mean size (0.15 eV without RPBE)", "signs": "agree"}, "mean_of_all_copies_eV": {"rev-vdW-DF2": -0.35, "r²SCAN+rVV10": -0.46, "optB88-vdW": -0.32, "RPBE": -0.21}, "in_rev-vdW-DF2": {"copies_by_their_bonds": {"H to 1 Si and 1 Ta": 3}, "bonds_to_the_slab_Å": {"H–Si": "1.65", "H–Ta": "2.03"}, "to_the_nearest_other_copy_Å": "4.80", "mean_bader_charge_e": -0.58, "work_function_eV": 4.69, "largest_move_of_a_slab_atom_Å": 0.17, "the_last_copy's_wavenumbers_cm-1": "544 969 1365", "structure_Å": "H 9.89 4.06 0.79; H 6.67 0.50 0.79; H -1.20 7.61 0.79"}}, {"copies": 6, "per_nm²": 3.9, "each_further_copy_eV": {"rev-vdW-DF2": -0.18, "r²SCAN+rVV10": -0.27, "optB88-vdW": -0.15, "RPBE": -0.03, "range": "0.24 eV, 152% of their mean size (0.12 eV without RPBE)", "signs": "too near zero to tell"}, "mean_of_all_copies_eV": {"rev-vdW-DF2": -0.26, "r²SCAN+rVV10": -0.36, "optB88-vdW": -0.23, "RPBE": -0.12}, "in_rev-vdW-DF2": {"copies_by_their_bonds": {"H to 1 Si and 1 Ta": 6}, "bonds_to_the_slab_Å": {"H–Si": "1.62 to 1.64", "H–Ta": "2.04 to 2.10"}, "to_the_nearest_other_copy_Å": "3.35", "mean_bader_charge_e": -0.59, "work_function_eV": 4.48, "largest_move_of_a_slab_atom_Å": 0.2, "the_last_copy's_wavenumbers_cm-1": "511 739 1458", "structure_Å": "H -1.20 7.59 0.80; H 9.88 4.04 0.79; H 6.73 5.13 0.41; H 9.95 8.69 0.41; H 6.66 0.48 0.79; H 3.51 1.57 0.41"}}, {"copies": 12, "per_nm²": 7.9, "each_further_copy_eV": {"rev-vdW-DF2": -0.17, "r²SCAN+rVV10": -0.22, "optB88-vdW": -0.16, "RPBE": -0.07, "range": "0.15 eV, 97% of their mean size (0.06 eV without RPBE)", "signs": "agree"}, "mean_of_all_copies_eV": {"rev-vdW-DF2": -0.21, "r²SCAN+rVV10": -0.29, "optB88-vdW": -0.19, "RPBE": -0.1}, "in_rev-vdW-DF2": {"copies_by_their_bonds": {"H to 1 Si and 1 Ta": 10, "H to 1 Si": 2}, "bonds_to_the_slab_Å": {"H–Si": "1.50 to 1.74", "H–Ta": "1.86 to 2.13"}, "to_the_nearest_other_copy_Å": "2.19 to 3.54", "mean_bader_charge_e": -0.58, "work_function_eV": 4.56, "largest_move_of_a_slab_atom_Å": 0.35, "the_last_copy_is_bonded": "H to 1 Si and 1 Ta", "the_last_copy's_wavenumbers_cm-1": "486 956 1584", "structure_Å": "H 6.68 5.12 0.39; H 6.70 0.45 0.82; H 13.08 2.26 1.58; H 1.92 5.70 1.60; H 10.04 8.75 0.45; H 9.99 3.93 0.81; H 0.36 0.56 0.18; H 5.68 2.96 0.38; H -1.16 7.55 0.79; H -2.20 10.20 0.42; H 3.62 4.09 0.21; H 1.21 7.52 0.62"}}, {"copies": 15, "per_nm²": 9.8, "each_further_copy_eV": {"rev-vdW-DF2": -0.19, "r²SCAN+rVV10": -0.2, "optB88-vdW": -0.18, "RPBE": -0.1, "range": "0.10 eV, 60% of their mean size (0.02 eV without RPBE)", "signs": "agree"}, "mean_of_all_copies_eV": {"rev-vdW-DF2": -0.21, "r²SCAN+rVV10": -0.27, "optB88-vdW": -0.19, "RPBE": -0.1}, "in_rev-vdW-DF2": {"copies_by_their_bonds": {"H to 1 Si and 1 Ta": 12, "H to 1 Si": 3}, "bonds_to_the_slab_Å": {"H–Si": "1.50 to 1.76", "H–Ta": "1.86 to 2.08"}, "to_the_nearest_other_copy_Å": "2.18 to 2.77", "mean_bader_charge_e": -0.57, "work_function_eV": 4.63, "largest_move_of_a_slab_atom_Å": 0.36, "the_last_copy_is_bonded": "H to 1 Si", "the_last_copy's_wavenumbers_cm-1": "488 763 2028", "structure_Å": "H 6.85 7.69 0.19; H 6.68 0.42 0.82; H 13.07 2.28 1.60; H 2.02 5.82 1.60; H 8.92 6.62 0.42; H 9.94 3.97 0.79; H 0.41 0.55 0.19; H 5.68 3.07 0.42; H -1.14 7.47 0.83; H -2.17 10.17 0.41; H 3.62 4.10 0.18; H 0.96 8.80 0.75; H 9.01 0.34 0.65; H 12.05 5.23 0.74; H 5.20 9.25 1.61"}}, {"copies": 21, "per_nm²": 13.8, "each_further_copy_eV": {"rev-vdW-DF2": -0.18, "r²SCAN+rVV10": -0.19, "optB88-vdW": -0.2, "RPBE": -0.07, "range": "0.13 eV, 81% of their mean size (0.02 eV without RPBE)", "signs": "agree"}, "mean_of_all_copies_eV": {"rev-vdW-DF2": -0.2, "r²SCAN+rVV10": -0.25, "optB88-vdW": -0.19, "RPBE": -0.09}, "in_rev-vdW-DF2": {"copies_by_their_bonds": {"H to 1 Si and 1 Ta": 13, "H to 1 Si": 7, "H to 2 Ta": 1}, "bonds_to_the_slab_Å": {"H–Si": "1.50 to 1.80", "H–Ta": "1.83 to 2.05"}, "to_the_nearest_other_copy_Å": "2.07 to 3.12", "mean_bader_charge_e": -0.56, "work_function_eV": 4.7, "largest_move_of_a_slab_atom_Å": 0.63, "the_last_copy_is_bonded": "H to 1 Si and 1 Ta", "the_last_copy's_wavenumbers_cm-1": "649 1000 1397", "structure_Å": "H 5.51 9.57 1.60; H 5.91 3.53 0.47; H 3.84 4.64 0.19; H 0.76 1.09 0.15; H 9.99 3.80 0.63; H 2.15 5.97 1.62; H 8.27 3.49 1.96; H 11.83 5.35 0.82; H 13.35 2.48 1.63; H 8.85 1.60 0.75; H -2.15 10.18 0.36; H 0.87 8.85 0.78; H -1.19 7.52 0.80; H 8.28 8.42 -0.31; H -4.21 9.80 1.19; H 3.90 2.65 1.20; H 6.72 0.40 0.83; H 6.74 6.50 1.16; H 10.68 7.57 0.53; H 8.88 6.35 0.31; H 4.31 0.50 0.47"}}, {"copies": 24, "per_nm²": 15.7, "mean_of_all_copies_eV": {"rev-vdW-DF2": -0.17, "r²SCAN+rVV10": -0.23, "optB88-vdW": -0.17, "RPBE": -0.06}, "in_rev-vdW-DF2": {"copies_by_their_bonds": {"H to 1 Si and 1 Ta": 15, "H to 1 Si": 8, "H to 2 Ta": 1}, "bonds_to_the_slab_Å": {"H–Si": "1.50 to 1.87", "H–Ta": "1.82 to 2.05"}, "to_the_nearest_other_copy_Å": "2.00 to 2.85", "mean_bader_charge_e": -0.56, "work_function_eV": 4.63, "largest_move_of_a_slab_atom_Å": 0.84, "the_last_copy_is_bonded": "H to 1 Si and 1 Ta", "the_last_copy's_wavenumbers_cm-1": "637 981 1407", "structure_Å": "H 8.87 6.38 0.32; H -4.19 9.85 1.20; H 11.84 5.37 0.81; H -1.19 7.53 0.80; H 8.30 8.45 -0.31; H -0.32 11.23 0.46; H 10.23 3.76 0.71; H 6.79 6.71 1.19; H 0.87 1.14 0.12; H 0.86 8.87 0.79; H 2.51 -0.49 0.34; H 8.40 3.64 1.79; H 13.45 2.59 1.63; H 5.80 10.00 1.73; H 2.03 5.87 1.65; H 5.73 3.01 0.34; H 4.10 4.70 0.08; H 8.84 1.62 0.81; H 3.62 2.73 1.18; H 6.74 0.40 0.84; H 5.89 8.64 -0.01; H 6.76 4.77 0.35; H 4.49 7.48 0.84; H 10.68 7.62 0.52"}}, {"copies": 27, "per_nm²": 17.7, "mean_of_all_copies_eV": {"rev-vdW-DF2": -0.15, "r²SCAN+rVV10": -0.19, "optB88-vdW": -0.15, "RPBE": -0.03}, "in_rev-vdW-DF2": {"copies_by_their_bonds": {"H to 1 Si and 1 Ta": 16, "H to 1 Si": 9, "H to 2 Ta": 1, "H to 1 Ta": 1}, "bonds_to_the_slab_Å": {"H–Si": "1.50 to 1.81", "H–Ta": "1.81 to 2.08"}, "to_the_nearest_other_copy_Å": "1.93 to 3.22", "copies_under_a_slab_atom": 1, "mean_bader_charge_e": -0.57, "work_function_eV": 4.69, "largest_move_of_a_slab_atom_Å": 1.55, "the_last_copy_is_bonded": "H to 1 Si and 1 Ta", "the_last_copy's_wavenumbers_cm-1": "569 1238 1342", "structure_Å": "H 3.76 3.13 1.39; H 2.68 -0.54 0.38; H 0.76 2.64 -0.08; H 1.17 5.42 1.62; H 4.62 5.62 -0.12; H 4.28 6.44 1.98; H 7.41 3.96 0.49; H -1.13 12.03 0.32; H 0.39 10.60 1.91; H -1.05 2.53 1.64; H 7.21 6.16 1.17; H 6.43 7.75 0.01; H 6.78 0.20 0.68; H -3.97 9.82 1.25; H 8.59 1.81 0.82; H 0.81 8.63 0.82; H -1.18 7.36 0.60; H 11.92 5.17 0.81; H 9.74 4.14 0.79; H 8.45 8.55 -0.47; H 4.24 10.17 0.45; H -2.86 7.12 1.97; H 10.93 2.03 1.92; H 9.39 7.12 0.57; H 7.15 9.92 -0.11; H 13.95 0.49 -0.16; H 5.71 2.85 0.30"}}, {"copies": 33, "per_nm²": 21.6, "mean_of_all_copies_eV": {"rev-vdW-DF2": -0.09, "r²SCAN+rVV10": -0.12, "optB88-vdW": -0.09, "RPBE": 0.03}, "in_rev-vdW-DF2": {"copies_by_their_bonds": {"H to 1 Si and 1 Ta": 18, "H to 1 Si": 13, "H to 2 Si": 1, "H to 2 Ta": 1}, "bonds_to_the_slab_Å": {"H–Si": "1.50 to 1.90", "H–Ta": "1.80 to 2.01"}, "to_the_nearest_other_copy_Å": "1.80 to 2.27", "mean_bader_charge_e": -0.58, "work_function_eV": 4.69, "largest_move_of_a_slab_atom_Å": 1.03, "the_last_copy_is_bonded": "H to 1 Si and 1 Ta", "the_last_copy's_wavenumbers_cm-1": "672 1179 1377", "structure_Å": "H 0.06 4.19 0.30; H 1.58 4.91 1.81; H 0.84 6.75 0.64; H 11.84 3.44 0.72; H 11.93 5.24 0.80; H -1.15 7.45 0.72; H 3.70 4.48 0.35; H 2.95 6.78 1.62; H 13.52 2.28 1.55; H 0.83 8.77 0.84; H -2.89 7.11 1.95; H 3.03 1.28 0.25; H 4.07 2.67 1.38; H 9.95 3.88 0.69; H 11.87 1.10 0.50; H 3.52 8.06 0.23; H 4.57 5.99 -0.23; H -4.03 10.34 1.47; H 8.99 6.44 0.37; H -2.09 9.95 0.35; H 5.88 2.94 0.34; H 10.07 8.59 0.26; H 6.18 10.58 1.57; H 5.11 8.54 1.79; H 8.22 3.59 1.93; H 8.68 1.67 0.83; H 6.39 4.83 0.29; H 0.32 10.68 1.97; H 8.12 8.18 -0.30; H 6.97 6.61 1.25; H 6.72 0.27 0.70; H 4.15 10.28 0.57; H 1.16 2.25 -0.20"}}, {"copies": 36, "per_nm²": 23.6, "mean_of_all_copies_eV": {"rev-vdW-DF2": -0.05, "r²SCAN+rVV10": -0.09, "optB88-vdW": -0.05, "RPBE": 0.07}, "in_rev-vdW-DF2": {"copies_by_their_bonds": {"H to 1 Si and 1 Ta": 16, "H to 1 Si": 13, "H to 2 Ta": 3, "H to 1 Ta": 3, "H to 2 Si": 1}, "bonds_to_the_slab_Å": {"H–Si": "1.50 to 1.78", "H–Ta": "1.78 to 2.03"}, "to_the_nearest_other_copy_Å": "1.64 to 2.34", "copies_under_a_slab_atom": 1, "mean_bader_charge_e": -0.55, "work_function_eV": 4.62, "largest_move_of_a_slab_atom_Å": 1.12, "the_last_copy_is_bonded": "H to 1 Si and 1 Ta", "the_last_copy's_wavenumbers_cm-1": "655 1191 1444", "structure_Å": "H -0.95 9.40 0.13; H 1.26 2.31 -0.19; H -3.38 9.75 1.30; H 1.13 10.08 1.74; H 6.69 1.12 0.66; H 0.10 0.48 0.00; H 5.59 2.87 0.25; H 4.85 4.67 -0.40; H 0.50 4.27 0.56; H 0.55 8.02 1.06; H 2.70 5.76 0.05; H 13.45 2.28 1.41; H -1.36 7.37 0.58; H 9.70 8.43 0.31; H 8.41 0.06 0.82; H 1.21 5.83 1.85; H 8.79 1.81 0.74; H 7.94 9.99 1.45; H 11.26 6.95 2.05; H 8.23 3.65 1.92; H 8.38 8.64 -0.64; H -0.03 6.13 -0.39; H 11.79 3.33 0.64; H 2.78 7.62 1.65; H 7.19 6.33 1.34; H 12.02 5.22 0.70; H 4.88 9.05 1.58; H 10.57 0.23 1.01; H 4.69 6.73 0.42; H 9.95 3.99 0.70; H 6.71 7.88 0.14; H 9.00 6.60 0.33; H 6.36 4.66 0.46; H 2.54 0.58 0.37; H 3.58 2.88 1.21; H 4.40 0.65 0.47"}}], "denser_layers": "The search stopped at our limit of 24 copies a nm². The last rows may lie past any real saturation.", "lower_structures": ["In rev-vdW-DF2, with 36 in the cell, a start in which one of the slab's atoms left its site ended 1.05 eV a cell lower, so that layer is at best metastable."], "whether_the_methods_agree_on_further_copies": {"margin_eV": 0.05, "on_each_member's_sign": {"agree": 5, "disagree": 0, "too_close_to_tell": 1}, "on_each_pair's_order": {"agree": 8, "disagree": 2, "too_close_to_tell": 5}}, "doubts": ["Some of these results are doubtful; see the notes after them."], "notes_on_the_results": {"doubts": ["With 24, 27, 33, 36 in the cell, atoms of the slab move by up to 1.6 Å, which the listed structures don't show. So those energies include a lifting of atoms or a rebuilding of the face, which wasn't searched for itself. They can lie several eV a cell above the lowest, so no further copy's energy is listed between such a row and the next."]}, "run_times": ["a search for a fragment's layers with the learned potential PET-MAD (123 atoms): 3,215 s on 16 vCPUs (AMD EPYC).", "anneals by molecular dynamics, and relaxations with a learned potential, and not DFT, 10 runs (88 to 123 atoms): 90 to 159 s each on one shared H100.", "relaxations with a learned potential, and not DFT, 10 runs (88 to 123 atoms): 1 to 3 s each on one shared H100.", "rev-vdW-DF2 relaxation of a slab in our DFT code, 43 runs (87 to 123 atoms): 36 to 332 s each on 16 vCPUs (AMD EPYC).", "rev-vdW-DF2 single point on a slab in our DFT code, with a search for lower electronic states, 12 runs (87 to 123 atoms): 24 to 380 s each on 16 vCPUs (AMD EPYC).", "r²SCAN+rVV10 single point on a slab in our DFT code, with a search for lower electronic states, 11 runs (87 to 123 atoms): 109 to 157 s each on 16 vCPUs (AMD EPYC).", "optB88-vdW single point on a slab in our DFT code, with a search for lower electronic states, 11 runs (87 to 123 atoms): 43 to 63 s each on 16 vCPUs (AMD EPYC).", "RPBE single point on a slab in our DFT code, with a search for lower electronic states, 11 runs (87 to 123 atoms): 39 to 58 s each on 16 vCPUs (AMD EPYC).", "rev-vdW-DF2 force constants of an adsorbate by finite differences in our DFT code, 10 runs (88 to 123 atoms): 81 to 127 s each on 16 vCPUs (AMD EPYC)."]}